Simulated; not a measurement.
{"formula": "K2LiGaF6", "space_group": "Fm-3m", "property": "spin–orbit splittings at the band edges", "method": {"name": "r²SCAN with spin–orbit coupling", "program": "dft", "known_error": "In our tests on 11 semiconductors with no atom heavier than tellurium, r²SCAN's split-off energies were typically 5% under the measured ones (in Carrier and Wei, arXiv:cond-mat/0403409), while its gaps are usually too narrow, and its spin splittings have had only one test against measurement (Sakano et al., arXiv:1205.3005)."}, "notes": ["The bands, and so the gap, were made self-consistent with spin–orbit coupling, with no atom moved.", "The crystal has an inversion, which with time reversal keeps every level twofold, so no band's spins are split.", "The remaining notes are on the crystal's structure and ground state.", "The gap of a halide in r²SCAN is typically 25 to 35% too narrow, by our tests."], "values": {"r²SCAN_gap_without_the_coupling_eV": 7.59, "r²SCAN_gap_with_the_coupling_eV": 7.58, "valence_top_at": "Γ", "conduction_bottom_at": "Γ", "valence_split_off_energy_eV": 0.033, "valence_spin_splitting_meV": 0, "valence_spin_splitting_coefficient_α_eV_Å": 0, "conduction_spin_splitting_meV": 0, "conduction_spin_splitting_coefficient_α_eV_Å": 0}, "structure": {"cell": {"a": 7.926}, "sites": [["K", "8c", 0.25, 0.25, 0.25], ["Li", "4a", 0, 0, 0], ["Ga", "4b", 0.5, 0.5, 0.5], ["F", "24e", 0.2604, 0, 0]], "relaxed_in": "r²SCAN", "starting_structure": "a calculated one from the Materials Project"}, "ground_state": {"method": "r²SCAN", "program": "dft", "energy_above_hull_meV_per_atom": 0, "magnetic_order": "none"}, "notes_on_the_results": {"notes": ["Without the coupling, the valence edge at Γ is a threefold level. With it, the edge there is fourfold, counting spins, and a twofold level lies 33 meV lower, which is the split-off energy.", "Without the coupling, the conduction edge isn't a threefold level that lies clear of the other bands, so it gets no split-off energy."]}, "run_times": {"this_property": ["r²SCAN+SOC single point with band energies (10 atoms, 4×4×4 k-mesh, with a search for the band edges over many further k-points): 5 s on 16 vCPUs (Intel Xeon)."]}}